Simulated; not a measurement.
{"formula": "CuAl2S4", "space_group": "P-42m", "property": "relaxed structure and formation energy", "method": {"name": "r²SCAN", "program": "dft", "known_error": "On compounds other than oxides and halides in our tests, it missed measured formation enthalpies by 0.06 eV per atom and volumes by 1.6% on average. Its competing phases and elements may have used any of our builds. Put on one zero, their energies agreed within 0.13 meV per atom in nine of ten, but about one magnetic run in fifty ended in another state."}, "notes": ["A learned potential took the relaxation's first steps, and DFT finished it. No distortion of lower symmetry was looked for, except any that an order of spins or orbitals brings, so the crystal may be unstable against one.", "The hull is built from a list of measured and predicted phases of these elements, in the same method. Most of those were relaxed by a learned potential and then loosely by DFT, which in a few left the potential's cell as it was.", "In our tests the cohesive energies of 22 transition metals missed by 0.4 eV per atom on average, and a compound carries its elements' errors in proportion.", "The states at the Fermi level are averaged over about 0.1 eV.", "The formation energy is relative to fcc Cu, fcc Al and orthorhombic S₈.", "r²SCAN can give a metal moments that are too large, or that the real one lacks, and can choose the wrong order."], "caution": "Some of these results are doubtful; see the notes after them.", "structure": {"cell": {"a": 5.075, "c": 5.485}, "sites": [["Cu", "1a", 0, 0, 0], ["Al", "2f", 0.5, 0, 0.5], ["S", "4n", 0.2572, 0.2572, 0.2493]], "relaxed_in": "r²SCAN", "before_relaxation": {"source": "a calculated one from the Alexandria database", "space_group": "P-42m", "cell": {"a": 5.073, "c": 5.573}, "sites": [["Cu", "1a", 0, 0, 0], ["Al", "2f", 0.5, 0, 0.5], ["S", "4n", 0.2583, 0.2583, 0.2492]]}}, "values": {"formation_energy_eV_per_atom": -0.928, "energy_above_hull_meV_per_atom": 77, "cohesive_energy_eV_per_atom": 4.2, "band_gap_eV": 0.0, "states_at_fermi_level_per_eV_per_atom": 0.41, "unenhanced_sommerfeld_coefficient_mJ_per_K2_per_mol_of_atoms": 0.96, "density_g_per_cm3": 2.89, "volume_Å3_per_atom": 20.18, "magnetic_order": "ferromagnetic", "kind_of_order_is_decided_in_this_method": true, "net_moment_μB_per_formula_unit": 1.0, "dimensions_of_bonding": 3, "is_polar": false, "nearest_neighbours_Å": {"Al–S": 2.26, "Cu–S": 2.3}, "neighbours": {"Cu": "4 S at 2.30 Å [CuS₄ tetrahedron]", "Al": "4 S at 2.26 Å [AlS₄ tetrahedron, angles 105 to 114°]", "S": "2 Al at 2.26 Å and 1 Cu at 2.30 Å"}, "shortest_distances_of_other_pairs_Å": {"Al–Al": 3.59, "Cu–Al": 3.74}, "lowest_mixture_of_other_formulas": [{"formula": "CuAl5S8", "space_group": "F-43m", "share_of_atoms": 0.5, "formation_energy_eV_per_atom": -1.177, "structure_is_from": "the Materials Project"}, {"formula": "CuAlS2", "space_group": "I-42d", "share_of_atoms": 0.429, "formation_energy_eV_per_atom": -0.971, "structure_is_from": "the Materials Project"}, {"formula": "S", "share_of_atoms": 0.071}], "energy_above_that_mixture_meV_per_atom": 77}, "notes_on_the_results": {"notes": ["Through its 4 S, Cu shares corners with 8 Al. Through its 4 S, Al shares corners with 4 Cu and 4 Al (Al–S–Al 105°).", "Another structure of this formula, one from OQMD in space group Fd-3m, lies 30 meV per atom below the crystal. That structure has a formation energy of −0.958 eV per atom and 17.3 Å³ per atom, and is listed with 14 atoms in its primitive cell. On its own mesh of k-points, that structure's gap is zero in r²SCAN."]}, "run_times": {"relaxation_and_ground_state": ["The learned potential PET-MAD, first guess at the structure, which DFT may not use (7 atoms): 12 s on 4 vCPUs (Intel Xeon).", "r²SCAN single point, 11 runs: from 9 s (7 atoms, 250 k-points, light settings) to 38 s (7 atoms, 588 k-points, spin-polarised) on 4 vCPUs (Intel Xeon), summing to 3.8 min.", "r²SCAN single point, 4 runs (spin-polarised): from 11 s (14 atoms, 128 k-points, light settings) to 30 s (28 atoms, 64 k-points, light settings) on 16 vCPUs (Intel Xeon), summing to 67 s.", "r²SCAN relaxation (7 atoms, 256 k-points, spin-polarised, 5 steps): 15 s on 16 vCPUs (Intel Xeon).", "r²SCAN single point with band energies (7 atoms, 588 k-points, bands at 165 k-points, spin-polarised): 20 s on 16 vCPUs (Intel Xeon).", "r²SCAN single point with band energies, 2 runs (7 atoms, 588 k-points, spin-polarised): 34 s (bands at 5 k-points) and 37 s (bands at 21 k-points) on 4 vCPUs (Intel Xeon).", "Together these used 48 vCPU-minutes."]}}